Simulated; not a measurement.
{"property": "core-level binding energies and their shifts (XPS)", "molecule": "FeCp2", "molecule_name": "bis(cyclopentadienyl)iron", "structure_from": "One conformer of a single free molecule, which r²SCAN+rVV10 in our DFT code relaxed from the learned potential OrbMol's. Some such vapours are largely dimers, and some of these compounds may never have been made.", "series": ["Core levels of compounds of Fe, as free molecules, changing the ligands", "Core levels of the compounds MCp2, as free molecules, changing the central atom M"], "definition": "A binding energy is the energy that takes one electron out of that atom's core shell, with the other electrons relaxed and the nuclei held, as in the main line of an X-ray photoelectron spectrum (XPS). It counts from the vacuum level. A shift is this line less the other, so that a positive one is a higher binding energy. Its initial-state part is the change in the depth of the shell's Kohn–Sham level without a hole, and its final-state part is the rest, which is negative where the hole is better screened. Satellites, multiplets and vibrations are left out.", "method": "Plane-wave PAW DFT in VASP 6.6.1, in r²SCAN, HSE06, RPBE and PBEsol, all on that one structure, with a cutoff of 450 eV, real-space projectors, Gaussian smearing of 0.05 eV and a cube 16 Å wide, with the Coulomb kernel cut off. The PAW files are Fe_sv_GW, C and H. Each energy is the difference of two self-consistent total energies, with and without the hole (ΔSCF). The hole is spherical and has no spin, and the rest of the core is frozen. The runs have no spin. The electron leaves the molecule. With a hole the bands' fillings are held, with few or no empty bands, so VASP's warnings of too few bands and of their order are expected. The energy is minimised until a step gains under 3 meV, or for at most 40 steps (twice, if those still gain over 30), in PBEsol from the ground state's orbitals, and then in each other functional from the last one's. That aims at the state which grows out of the ground state, though where the hole pulls an empty level down, electrons can drift into it. Charges are Bader's, from critic2, and count the hole's own. They're only a rough guide to a shift, since a hole makes its atom's basin swell, and the border between two atoms of one element moves easily.", "scale": "The calculation gives only differences, so each functional is made to match one measured line of each element, which no shift depends on: Fe 2p3/2 at 706.8 eV from the Fermi level in LaFePO (as given by Kamihara et al., 2008), with HSE06 made to match r²SCAN on Fe(CO)5 gas instead; C 1s at 290.84 eV in CH4 gas (as given by Wang and Chong, 2025). ", "known_errors": "Our lab check was on free molecules. r²SCAN missed 90 measured shifts between two gases or two atoms of one by 0.14 eV on average, or 7% of their mean size (HSE06 by 0.16 eV, RPBE by 0.21 eV and PBEsol by 0.17 eV), and by 0.8 at most, and had the right sign in 86 of the 86 of 0.2 eV or more. That met our own marks. A transition metal's own line in a compound is less sure: r²SCAN missed 6 measured shifts of Ti, Cr, Fe and Co between gases by 0.45 eV on average, or 18% (HSE06 by 0.30 eV). The scale of Fe is set in a metallic crystal, and carries over to other materials less well. On such scales r²SCAN's binding energies of gases were off from measurements by -0.1 to +0.1 eV for Sn, -1.2 to -0.3 eV for Ti, -1.1 to -0.3 eV for Cr, +0.3 to +0.4 eV for Fe and +0.2 to +0.9 eV for Co (at most 0.3%), and no other element was tested. A distance between such a line and another element's has that error too, and shifts between like compounds should be surer. On the molecules by which we chose the PAW files, r²SCAN's shifts differed on average from those of all-electron PySCF, whose whole core relaxes, by 0.02 eV for Fe (1%; 2 molecules; 0.02 eV in the final-state part alone) and 0.05 eV for C (1%; 10 molecules; 0.03 eV in the final-state part alone). A line also depends on its structure: bonds 0.02 Å shorter moved one molecule's Hf 4f by 0.22 eV.", "lines": [{"line": "Fe 2p3/2", "atom": "Fe1", "which_is": "Fe bonded to 10 C", "atoms_like_it_with_itself": 1, "bond_lengths_ang": {"C": "2.03 to 2.03"}, "binding_energy_eV": {"r²SCAN": 713.31, "HSE06": 713.65, "RPBE": 713.16, "PBEsol": 713.26}, "shifts": [{"from": "free Fe(CO)5's Fe bonded to 5 C", "eV": {"r²SCAN": -2.9, "HSE06": -2.56, "RPBE": -2.78, "PBEsol": -2.81}, "initial-state_part_in_r²SCAN_eV": -2.91, "final-state_part_in_r²SCAN_eV": 0.01}], "in_r²SCAN": {"bader_charge_without_and_with_the_hole_e": [0.8, 0.74]}}, {"line": "C 1s", "atom": "C2", "which_is": "C bonded to H, 2 C and Fe", "atoms_like_it_with_itself": 10, "bond_lengths_ang": {"H": [1.08], "C": [1.43, 1.43], "Fe": [2.03]}, "binding_energy_eV": {"r²SCAN": 290.05, "HSE06": 290.12, "RPBE": 289.99, "PBEsol": 290.19}, "shifts": [{"from": "free CH4's C bonded to 4 H", "eV": {"r²SCAN": -0.79, "HSE06": -0.72, "RPBE": -0.85, "PBEsol": -0.65}, "initial-state_part_in_r²SCAN_eV": 0.79, "final-state_part_in_r²SCAN_eV": -1.58}], "in_r²SCAN": {"bader_charge_without_and_with_the_hole_e": [-0.18, -1.24]}}], "agreement_of_the_functionals": {"shifts_whose_sign_they_agree_on": 2, "shifts_whose_sign_they_disagree_on": 0, "their_mean_span": "0.27 eV, or 15% of the shifts' mean size"}, "structure": {"about": "In Å. The atoms with lines are numbered.", "atoms": ["Fe1 0.00 0.00 0.00", "C2 1.26 -0.74 1.41", "C -0.97 0.14 -1.78", "C 0.42 -0.12 -1.98", "C 1.16 0.93 -1.37", "C 0.23 1.85 -0.80", "C -1.08 1.36 -1.05", "H -1.78 -0.49 -2.10", "H 0.84 -0.99 -2.48", "H 2.24 1.01 -1.33", "H 0.48 2.74 -0.24", "H -2.00 1.81 -0.71", "C -0.98 -0.29 1.75", "C 0.34 0.19 1.99", "C 0.50 -1.79 0.81", "C -0.88 -1.52 1.02", "H -1.90 0.20 2.04", "H 0.60 1.10 2.50", "H 2.33 -0.65 1.40", "H 0.91 -2.63 0.26", "H -1.71 -2.11 0.66"]}, "run_times": ["the ground state of a molecule in VASP, in PBEsol and then RPBE and then r²SCAN and then HSE06 (21 atoms): 399 s on 16 vCPUs (AMD EPYC).", "a core hole of a molecule in VASP, in PBEsol and then RPBE and then r²SCAN and then HSE06, 2 runs (21 atoms): 322 to 392 s each on 16 vCPUs (AMD EPYC)."]}